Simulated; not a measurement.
{"conductor": "Rh (fcc)", "boundary": "Σ9 (114)[1-10] symmetric tilt boundary", "disorientation_deg": 38.9, "guest": "Cu", "series": ["The resistance that guests add to the Σ9 (114)[1-10] symmetric tilt boundary of Rh (fcc)", "The resistance that Cu adds to conductors' grain boundaries"], "method": "Landauer transmission at zero bias between two semi-infinite perfect crystals, from plane-wave PAW DFT in our DFT code, in r²SCAN, PBEsol and LAK (the meta-GGA of Lebeda, Aschebrock and Kümmel), all on one structure. The junction's potential comes from a slab of 120 atoms, with about 15 Å or more of each crystal, k-points that span 38 Å or more, a Gaussian smearing of 0.1 eV and no search for lower electronic states. Each crystal's potential comes from a bulk run of its own. The plane waves fade out smoothly around 450 eV in r²SCAN, 360 eV in PBEsol and 570 eV in LAK. The conductance per area, G, is averaged over the electrons' energies at 300 K, with the atoms at rest, and is summed over 522 inequivalent k-points in r²SCAN, which the program refined. With G₁ and G₂ the perfect crystals' ballistic conductances, the specific resistance is 1/G − (1/G₁ + 1/G₂)/2, a formula that takes the arriving electrons' directions to be randomised. 1 fΩ m² is 10⁻¹⁵ Ω m². Those sizes and methods are of the cell with 3.26 guests per nm². The clean boundary has the same cutoffs, in its own repeat.", "structure_found_by": "The clean boundary is flat, ordered and at 0 K. 1,774 trials on interatomic potentials, ranked by the learned potential PET-MAD, proposed its forms. r²SCAN relaxed the best in a periodic bicrystal, whose boundaries are about 12 Å apart, and this is the lowest that ended soundly, or the simplest that ties with it. It was then set between two perfect crystals at r²SCAN's lattice, which were held at the offset of that bicrystal's grains, and r²SCAN relaxed the 24 Å between them again, in a slab with about 7 Å or more of each. At 0.82 guests per nm², a learned potential proposed the guest's sites, r²SCAN relaxed 7 of them, and the lowest sound one was taken. Each denser cell starts from that site in a smaller repeat, with no new search, so it needn't be the lowest form at its coverage, and whether it would form wasn't calculated. Every cell was relaxed as a bicrystal with guests at one of its two boundaries, whose grains could part and slide, and then between perfect crystals as the clean one was. The guests are an ordered array, and not a random one. The dilute guest had no moment over 0.1 μB, so no cell has spin.", "tests": "On 15 ordered grain boundaries in 11 conductors, 25 Å of each crystal in the slab changed the resistance by at most 0.5%. Relaxing a region about 10 Å thicker around each of those boundaries changed its resistance by at most 2%. As a second code, SIESTA with TBtrans repeated 200 of our smaller ordered boundaries in PBEsol, on the same structures and by the same formula. Of those, 95 had a guest, and 183 were drawn at random. It gave no result on 2 more. Our DFT code's whole resistance differed from SIESTA's by a median 1.3%, and by at most 20%. In seven null tests, in which the guest was the host's own atom in a shaken supercell, the resistance came within 1.5% of the clean boundary's, and our margin for a real change is twice that. Without the refined run, what the guests add in the main method moved by a median 0.2% of the clean boundary's resistance, and by at most 3%, in 51 cells of 19 cases. A null test at copper's coherent twin was then 3.6% off, so without that run the margin is 7% at a boundary that reflects under a tenth.", "lab_check": "We found no usable measurement of what a known amount of an impurity adds to a boundary's resistance. On elemental metals' clean boundaries this method missed its lab check, as in earlier studies, since real polycrystals resisted up to several times as much.", "the_dilute_site": {"about": "In r²SCAN, PBEsol and RPBE, on r²SCAN's structures, scaled to each method's lattice, at a fixed length and at 0 K. A negative energy favours the boundary over the guest's lowest site in the bulk. In 20 tests, twice the area moved such an energy by about 0.04 eV on average (3 to 6% of the mean size), and by 0.2 eV at most. The lab check above isn't of these energies.", "sort": "in place of Rh", "distance_from_the_boundary's_plane_A": 1.74, "segregation_energy_eV": {"r²SCAN": -0.25, "PBEsol": -0.26, "RPBE": -0.22}}, "by_coverage": [{"guests_per_nm2": 0.82, "guests'_spacing_along_their_rows_and_between_those_A": [10.7, 11.3], "doubts": ["Some of these results are doubtful; see the notes after them."], "results": {"r²SCAN": {"specific_resistance_fOhm_m2": 0.433, "conductance_per_fOhm_m2": 1.171, "perfect_crystal's_ballistic_conductance_per_fOhm_m2": 2.37, "percent_of_channels_reflected": 50.7, "program's_estimate_of_the_k_sum's_error_in_the_conductance_percent": 0.8}, "PBEsol": {"specific_resistance_fOhm_m2": 0.441, "conductance_per_fOhm_m2": 1.155, "perfect_crystal's_ballistic_conductance_per_fOhm_m2": 2.36, "percent_of_channels_reflected": 51.0, "program's_estimate_of_the_k_sum's_error_in_the_conductance_percent": 0.9}, "LAK": {"specific_resistance_fOhm_m2": 0.424, "conductance_per_fOhm_m2": 1.187, "perfect_crystal's_ballistic_conductance_per_fOhm_m2": 2.39, "percent_of_channels_reflected": 50.4, "program's_estimate_of_the_k_sum's_error_in_the_conductance_percent": 0.9}}, "clean_boundary's_specific_resistance_fOhm_m2": {"r²SCAN": 0.41, "PBEsol": 0.419, "LAK": 0.399}, "added_resistance_fOhm_m2": {"r²SCAN": 0.023, "PBEsol": 0.023, "LAK": 0.025}, "added_as_percent_of_the_clean": {"r²SCAN": 6, "PBEsol": 5, "LAK": 6}, "agreement": "All 3 methods with a value have it raise the resistance, by 5% to 6%.", "in_r²SCAN": {"guest's_neighbours_within_1.25_times_its_shortest_bonds_A": {"Rh": [2.55, 2.55, 2.59, 2.59, 2.65, 2.65, 2.7, 2.7, 2.71, 2.71, 2.82, 2.94]}, "widening_over_the_clean_boundary_A": -0.01, "grains'_slide_from_the_start_A": 0.02, "largest_change_in_a_distance_under_3.5_A_from_the_start_A": 0.02, "guest's_Bader_charge_e": 0.21}, "notes_on_the_results": {"doubts": ["In r²SCAN and PBEsol and LAK this cell or the clean one lacks the second, refined self-consistent run, so their difference is less sure."]}}, {"guests_per_nm2": 3.26, "guests'_spacing_along_their_rows_and_between_those_A": [2.7, 11.4], "doubts": ["Some of these results are doubtful; see the notes after them."], "results": {"r²SCAN": {"specific_resistance_fOhm_m2": 0.457, "conductance_per_fOhm_m2": 1.138, "perfect_crystal's_ballistic_conductance_per_fOhm_m2": 2.37, "percent_of_channels_reflected": 52.0, "program's_estimate_of_the_k_sum's_error_in_the_conductance_percent": 0.9}, "PBEsol": {"specific_resistance_fOhm_m2": 0.465, "conductance_per_fOhm_m2": 1.124, "perfect_crystal's_ballistic_conductance_per_fOhm_m2": 2.36, "percent_of_channels_reflected": 52.3, "program's_estimate_of_the_k_sum's_error_in_the_conductance_percent": 0.8}, "LAK": {"specific_resistance_fOhm_m2": 0.447, "conductance_per_fOhm_m2": 1.155, "perfect_crystal's_ballistic_conductance_per_fOhm_m2": 2.39, "percent_of_channels_reflected": 51.7, "program's_estimate_of_the_k_sum's_error_in_the_conductance_percent": 0.8}}, "clean_boundary's_specific_resistance_fOhm_m2": {"r²SCAN": 0.41, "PBEsol": 0.419, "LAK": 0.399}, "added_resistance_fOhm_m2": {"r²SCAN": 0.047, "PBEsol": 0.047, "LAK": 0.048}, "added_as_percent_of_the_clean": {"r²SCAN": 12, "PBEsol": 11, "LAK": 12}, "agreement": "All 3 methods with a value have it raise the resistance, by 11% to 12%.", "in_r²SCAN": {"guest's_neighbours_within_1.25_times_its_shortest_bonds_A": {"Rh": [2.51, 2.51, 2.56, 2.56, 2.62, 2.62, 2.7, 2.7, 2.81, 3.02], "Cu": [2.69, 2.69]}, "widening_over_the_clean_boundary_A": -0.06, "grains'_slide_from_the_start_A": 0.13, "largest_change_in_a_distance_under_3.5_A_from_the_start_A": 0.13, "guest's_Bader_charge_e": 0.19}, "notes_on_the_results": {"doubts": ["In r²SCAN and PBEsol and LAK this cell or the clean one lacks the second, refined self-consistent run, so their difference is less sure."]}}], "the_boundary": {"about": "In r²SCAN, for the clean boundary in the periodic bicrystal. A bond joins atoms within 3.24 Å. An atom is disturbed if its neighbours lie, as a root mean square, over a tenth of the shortest bond from their places in either grain.", "lattice_constants_A": [3.801, 3.801, 3.801], "energy_J_m2": 1.258, "excess_volume_A3_per_A2": 0.16, "repeat's_area_A2": 30.6, "the_boundary's_plane_is": "a glide plane", "disturbed_atoms_per_nm2": 45.7, "net_bonds_missing_per_nm2": 6.5, "shortest_distances_A": {"bicrystal": {"Rh–Rh": 2.57}, "bulk": {"Rh–Rh": 2.69}}}, "structure_at_3.26_guests_per_nm2": {"guest's_place_among_the_atoms_between_counted_from_0": 23, "repeat_in_the_plane_A": [[2.6874, 0.0, 0.0], [0.0, 11.4019, 0.0]], "lower_crystal": {"fills_the_heights_below_A": 0.084, "vectors_A": [[-2.6874, 0.0, 0.0], [0.0, -11.4019, 0.0], [1.3437, -4.4341, 0.4479]], "atoms_A": [["Rh", 2.016, 2.842, 6.131]]}, "atoms_between_A": [["Rh", 0.672, 3.475, 0.307], ["Rh", 2.016, 10.448, 0.77], ["Rh", 0.672, 6.01, 1.191], ["Rh", 2.016, 1.578, 1.66], ["Rh", 0.672, 8.549, 2.099], ["Rh", 2.016, 4.106, 2.534], ["Rh", 0.672, 11.091, 3.02], ["Rh", 2.016, 6.641, 3.419], ["Rh", 0.672, 2.22, 3.914], ["Rh", 2.016, 9.188, 4.335], ["Rh", 0.672, 4.739, 4.761], ["Rh", 2.016, 0.335, 5.277], ["Rh", 0.672, 7.268, 5.636], ["Rh", 2.016, 2.832, 6.159], ["Rh", 0.672, 9.839, 6.572], ["Rh", 2.016, 5.335, 6.994], ["Rh", 0.672, 0.959, 7.576], ["Rh", 2.016, 7.934, 7.827], ["Rh", 0.672, 3.434, 8.414], ["Rh", 2.016, 10.471, 8.838], ["Rh", 0.672, 6.053, 9.088], ["Rh", 0.672, 8.501, 10.025], ["Rh", 2.016, 1.599, 9.985], ["Cu", 2.016, 4.365, 10.46], ["Rh", 0.672, 10.807, 11.141], ["Rh", 0.672, 6.426, 11.569], ["Rh", 0.672, 3.039, 12.117], ["Rh", 2.016, 8.564, 12.332], ["Rh", 2.016, 0.884, 12.777], ["Rh", 2.016, 5.236, 13.356], ["Rh", 0.672, 10.175, 13.864], ["Rh", 2.016, 2.919, 14.411], ["Rh", 0.672, 7.402, 14.514], ["Rh", 2.016, 0.489, 15.329], ["Rh", 0.672, 4.886, 15.64], ["Rh", 2.016, 9.28, 16.019], ["Rh", 0.672, 2.371, 16.621], ["Rh", 2.016, 6.793, 16.894], ["Rh", 0.672, 11.185, 17.459], ["Rh", 2.016, 4.276, 17.901], ["Rh", 0.672, 8.672, 18.284], ["Rh", 2.016, 1.705, 18.811], ["Rh", 0.672, 6.174, 19.187], ["Rh", 2.016, 10.572, 19.679], ["Rh", 0.672, 3.619, 20.124], ["Rh", 2.016, 8.054, 20.547], ["Rh", 0.672, 1.072, 21.032], ["Rh", 2.016, 5.524, 21.442], ["Rh", 0.672, 9.942, 21.915], ["Rh", 2.016, 2.979, 22.357], ["Rh", 0.672, 7.414, 22.795], ["Rh", 2.016, 0.441, 23.261], ["Rh", 0.672, 4.878, 23.688], ["Rh", 2.016, 9.309, 24.147]], "upper_crystal": {"fills_the_heights_above_A": 24.37, "vectors_A": [[2.6874, 0.0, 0.0], [0.0, 11.4019, 0.0], [-1.3437, 4.4341, 0.4479]], "atoms_A": [["Rh", 0.672, 8.675, 18.324]]}}, "run_times": ["r²SCAN relaxation between two leads, in our DFT code (86 atoms): 10 s on one H200.", "r²SCAN relaxation of a bicrystal and its third vector, in our DFT code, 2 runs (216 atoms): 97 to 319 s each on 32 vCPUs (AMD EPYC).", "r²SCAN relaxation between two leads, in our DFT code, in which at least one calculation stopped for want of memory: 948 s on 32 vCPUs (AMD EPYC 9755).", "r²SCAN relaxation between two leads, in our DFT code (344 atoms): 53 s on one H100.", "r²SCAN transmission in our DFT code (480 atoms): 1,245 s on one H100.", "PBEsol transmission in our DFT code (480 atoms): 1,188 s on one H100.", "LAK transmission in our DFT code (480 atoms): 3,733 s on one H100.", "r²SCAN transmission in our DFT code, 2 runs (120 atoms): 892 to 2,746 s each on 32 vCPUs (AMD EPYC 9755, Intel Xeon).", "PBEsol transmission in our DFT code, 2 runs (120 atoms): 817 to 2,333 s each on 32 vCPUs (AMD EPYC 9755).", "LAK transmission in our DFT code, 2 runs (120 atoms): 1,144 to 2,402 s each on 32 vCPUs (AMD EPYC 9755).", "r²SCAN relaxation of a bicrystal and its third vector, in our DFT code, 2 runs (54 atoms): 46 to 92 s each on 16 vCPUs (Intel Xeon).", "r²SCAN relaxation between two leads, in our DFT code (86 atoms): 249 s on 32 vCPUs (AMD EPYC 9755)."]}